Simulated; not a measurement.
{"formula": "Ca8Pd3Au2", "space_group": "Cmmm", "property": "plasma frequency and Fermi velocity", "method": {"name": "r²SCAN", "program": "The DFT code and BoltzTraP2 26.3.1", "known_error": "In our tests on 28 metals, its plasma frequencies missed the measured ones by 13% in the median and were mostly too high, most of all in the magnets Fe and FeSn, at 1.7 and 2.6 times the measured."}, "notes": ["BoltzTraP2 interpolated the bands from 250 irreducible k-points. The sums over the Fermi surface are at 300 K, without spin–orbit coupling. The plasma frequency is Drude's, unscreened. All electrons are taken to have one mean free path λ, which isn't calculated. Correlations that make electrons heavier are left out."], "values": {"plasma_frequency_eV": 3.06, "rms_fermi_velocity_1e5_m_per_s": 4.99, "resistivity_times_mean_free_path_1e-16_ohm_m2": 27.1, "lowest_plasma_frequency_eV": 2.85, "highest_plasma_frequency_eV": 3.36, "resistivity_times_mean_free_path_along_best_axis_1e-16_ohm_m2": 23.0, "resistivity_times_mean_free_path_along_worst_axis_1e-16_ohm_m2": 31.1}, "structure": {"cell": {"a": 10.007, "b": 14.228, "c": 5.018}, "sites": [["Ca", "4i", 0, 0.1218, 0], ["Ca", "4i", 0, 0.3785, 0], ["Ca", "8q", 0.2487, 0.3787, 0.5], ["Pd", "2c", 0.5, 0, 0.5], ["Pd", "4g", 0.2529, 0, 0], ["Au", "4j", 0, 0.2501, 0.5]], "relaxed_in": "r²SCAN", "starting_structure": "a calculated one from the Alexandria database"}, "ground_state": {"method": "r²SCAN", "program": "dft", "energy_above_hull_meV_per_atom": 51, "magnetic_order": "none"}, "notes_on_the_results": {"notes": ["The plasma frequency is 3.36 eV along b, 2.94 along c and 2.85 along a, with a root mean square of 3.06. On their own k-mesh, these sums have 0.40 states per eV and atom at the Fermi level.", "The resistivity times λ is 23.0 × 10⁻¹⁶ Ω m² along b, 28.6 along c and 31.1 along a, with a harmonic mean of 27.1."]}, "run_times": {"this_property": ["r²SCAN single point with band energies, 5 runs (13 atoms, 120 k-points): from 15 s (bands at 48 k-points) to 48 s (bands at 320 k-points) on 16 vCPUs (AMD EPYC), summing to 2.5 min.", "BoltzTraP2, band interpolation and Boltzmann transport, 3 runs (13 atoms, 7 bands): from 3 s (250 irreducible k-points) to 5 s (112 irreducible k-points) on 4 vCPUs (AMD EPYC), summing to 12 s.", "Together these used 40 vCPU-minutes."]}}